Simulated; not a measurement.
{"fragment": "MoH2Cp2", "formula": "MoC10H12", "abbreviations": {"Cp": "cyclopentadienyl, C5H5"}, "face": "Mo(110)", "about": "Part of a network of reactions for the thermal atomic layer deposition of Mo on itself. The slab was cut from the crystal at rev-vdW-DF2's lattice (a = 3.149 Å), and is 6.7 Å thick, with its lowest 50% of atoms held. In rev-vdW-DF2's tests of this slab with Cl, CO and an adatom, a finer k-mesh than the energies' moved an energy of adsorption by up to 0.03 eV (1.5%), a wider cell (where the site was the same) by 0.02 eV (0.8%), and more held layers by 0.02 eV (0.9%), where the percentages are of those energies' mean size. ", "method": "Plane-wave PAW DFT. rev-vdW-DF2 made the structures and vibrations, from starts that learned potentials proposed, and r²SCAN+rVV10, optB88-vdW and RPBE are single points on those structures. optB88-vdW is close kin to rev-vdW-DF2, so their agreement shows little, and RPBE has no dispersion, so it binds large fragments too weakly. A star marks what is adsorbed. Each fragment is alone in its cell on a clean face, where a film that grows is crowded and rough. Energies are electronic, with no zero-point energy unless they say so. The slab is Mo100, with its lowest 50 atoms held, in a cell of 1.75 nm² by 25 Å, with a dipole correction. Its k-mesh is 2×2 shifted for structures and 3×3 for energies, which are extrapolated from a Gaussian smearing of 0.2 eV. Each energy had a search for lower electronic states. rev-vdW-DF2's also tested for a magnet, and the other methods have spin only where it found one. Free molecules and solids were relaxed in rev-vdW-DF2 too, in cells and meshes of their own, and each method has one cutoff for them and the slab. Atoms count as bonded within 1.22 times the sum of their covalent radii plus 0.1 Å, and hollows of different stacking aren't told apart. Wavenumbers are with the slab held still, so by the reduced mass the stretch of a bond to one of its atoms is too low, by up to about half where that atom is much the lighter.", "search": "The learned potential PET-MAD relaxed 64 starts, which were made by bringing the free molecule down onto the face, and as that could put its centre on the slab, 48 more that were docked. It then tried 32 changes to the lowest. Another learned potential relaxed 96 more starts. DFT relaxed 5 of the proposed structures. Its state came from none of those searches' starts, but from a second search or a saddle's descent.", "known_errors": ["Against 9 binding energies of H, O and small molecules on Ru, Rh and Ir, derived from measurements, the mean absolute error was 0.33 eV (29% of the mean size) in rev-vdW-DF2, 0.49 (43%) in r²SCAN+rVV10, 0.33 (29%) in optB88-vdW and 0.29 (25%) in RPBE. In rev-vdW-DF2, all of them were too strong. RPBE's error is mostly that of NH₃ and two alkanes, which it binds too weakly or not at all. In rev-vdW-DF2, 7 differences between them of over 0.2 eV (0.61 on average) were 25% off, and 100% had the right sign. So rev-vdW-DF2 missed our pass mark (0.2 eV and 25%, with differences under 50% off and 85% right in sign). Trends between faces are barely tested. No measured case had a halogen, a precursor or a large ligand, or was on Mo or a compound.", "In all 26 whole reactions that were checked against tabulated enthalpies (of metal halides, carbonyls and RuO₄), all four methods put the way from the gaseous precursor to the film too far uphill, by a mean 1.6 to 1.9 eV a molecule (47% to 57% of the mean size). Their spread doesn't show this error, and how it's shared among the steps is unknown.", "A random 75 early fragments were searched again, about three times as hard and from another seed. In rev-vdW-DF2 that found a state over 0.1 eV lower (3% of a mean formation energy) in 6 of them, by at most 0.8 eV. The larger ones among them had had about 50 to 65 starts on PET-MAD, where later ones have 112."], "first_starts_that_became_something_else_on_PET-MAD": {"MoHCp2* + H*": 5, "MoH(cyclo[CCHCHCHCH])(Cp)* + 2 H*": 5, "MoH2(cyclo[CCHCHCHCH])(Cp)* + H*": 4, "MoCp2* + 2 H*": 3, "others": 2}, "adsorption_energy_eV": {"reaction": "MoH2Cp2(g) → MoH2Cp2*", "rev-vdW-DF2": -4.62, "r²SCAN+rVV10": -5.03, "optB88-vdW": -4.42, "RPBE": -2.34, "range": "2.69 eV, 66% of their mean size (0.61 eV without RPBE)", "signs": "agree"}, "formation_energy_eV": {"reaction": "Mo(solid) + 10 CH4(g) → MoH2Cp2* + 14 H2(g)", "rev-vdW-DF2": 7.17, "r²SCAN+rVV10": 8.15, "optB88-vdW": 7.36, "RPBE": 10.77, "range": "3.60 eV, 43% of their mean size (0.98 eV without RPBE)", "signs": "agree"}, "desorption": {"about": "Whole, by detailed balance with an ideal gas, assuming that every collision sticks with no barrier, on 15 sites a nm². It may react sooner. The adsorbate's atoms vibrate harmonically on a rigid slab, with imaginary modes and those under 50 cm⁻¹ raised to that, which understates the entropy of what is loosely bound.", "°C": [200, 300, 400], "rev-vdW-DF2_zero_point_change_on_adsorbing_eV": -0.2, "free_energy_of_adsorption_at_10_Pa_eV": {"rev-vdW-DF2": [-3.41, -3.13, -2.85], "r²SCAN+rVV10": [-3.82, -3.53, -3.26], "optB88-vdW": [-3.21, -2.93, -2.65], "RPBE": [-1.13, -0.85, -0.58]}, "log10_rate_constant_per_s": {"rev-vdW-DF2": [-32.6, -23.8, -17.7], "r²SCAN+rVV10": [-36.9, -27.4, -20.7], "optB88-vdW": [-30.4, -22.0, -16.2], "RPBE": [-8.3, -3.8, -0.7], "range": [28.6, 23.6, 20.0], "range_without_RPBE": [6.5, 5.4, 4.5]}}, "in_rev-vdW-DF2": {"bonded": "Mo to 4 Mo; C to 2 Mo (×4); C to 1 Mo; H to 1 Mo (×2)", "bonds_to_the_slab_Å": {"Mo1–Mo(s)": [2.7, 2.71, 2.88, 3.19], "C2–Mo(s)": [2.33, 2.63], "C4–Mo(s)": [2.33, 2.61], "C6–Mo(s)": [2.17], "C8–Mo(s)": [2.33, 2.62], "C10–Mo(s)": [2.33, 2.63], "H22–Mo(s)": [1.92], "H23–Mo(s)": [1.92]}, "own_bonds_Å": {"C2–C4": 1.49, "Mo1–C6": 2.43, "C4–C6": 1.49, "Mo1–H7": 2.06, "C6–C8": 1.49, "C2–C10": 1.49, "C8–C10": 1.49, "Mo1–C12": 2.34, "Mo1–C14": 2.31, "C12–C14": 1.43, "Mo1–C16": 2.31, "C14–C16": 1.44, "Mo1–C18": 2.33, "C16–C18": 1.43, "Mo1–C20": 2.34, "C12–C20": 1.43, "C18–C20": 1.43, "Mo1–H22": 1.85, "Mo1–H23": 1.85}, "bader_charge_e": -1.45, "bader_charges_e": {"Mo1": 0.85, "C2": -0.26, "C4": -0.24, "C6": -0.32, "C8": -0.24, "C10": -0.26, "C12": -0.11, "C14": -0.14, "C16": -0.14, "C18": -0.11, "C20": -0.2}, "work_function_eV": {"clean": 4.84, "with_it": 3.94}, "d_band_centre_of_the_bonded_atoms_when_clean_eV": -0.2, "largest_move_of_a_slab_atom_Å": 0.17, "wavenumbers_cm-1": "49 62 96 100 102 126 153 187 206 266 277 327 337 353 403 533 538 549 569 576 610 700 705 746 751 777 790 802 811 813 830 849 863 875 899 920 937 944 956 981 995 1022 1029 1043 1091 1102 1142 1143 1191 1195 1218 1244 1272 1278 1296 1337 1341 1387 1394 2570 2766 3025 3028 3041 3051 3129 3132 3141 3150", "poses_and_their_eV_above_it_on_the_structures_mesh": [["Mo to 4 Mo; C to 2 Mo (×4); C to 1 Mo; H to 1 Mo (×2)", 0.0], ["Mo to 3 Mo; C to 2 Mo (×2); H to 1 Mo (×3); H to 3 Mo", 1.62]], "structure_Å": "Mo1 0.00 0.00 2.20; C2 4.30 -2.11 2.08; H3 5.20 -2.07 2.70; C4 3.39 -0.94 2.07; H5 3.70 0.00 2.54; C6 1.99 -1.40 2.27; H7 1.47 -1.03 3.21; C8 2.03 -2.87 2.08; H9 1.25 -3.48 2.54; C10 3.44 -3.33 2.08; H11 3.71 -4.19 2.70; C12 -0.68 1.88 3.40; H13 -0.30 2.87 3.18; C14 -0.12 0.93 4.31; H15 0.77 1.09 4.92; C16 -0.95 -0.24 4.29; H17 -0.80 -1.14 4.88; C18 -2.02 -0.01 3.37; H19 -2.82 -0.70 3.13; C20 -1.85 1.30 2.81; H21 -2.62 1.85 2.23; H22 1.43 1.11 1.83; H23 -0.54 -1.73 1.81; Mo(s) -1.96 1.40 0.11; Mo(s) -1.16 -1.20 0.07; Mo(s) 0.76 1.51 0.08; Mo(s) 1.65 -1.15 0.14; Mo(s) 5.21 -3.67 0.16; Mo(s) 4.39 -1.13 -0.02; Mo(s) 2.55 -3.74 -0.02"}, "doubts": ["Some of these results are doubtful; see the notes after them."], "notes_on_the_results": {"doubts": ["It has a ring that lies on the slab, and holds its Mo by only one carbon, so it's well on the way to splitting.", "In DFT 2 of its 5 starts didn't stay whole, and the lowest of those became MoH2(cyclo[CCHCHCHCH])(Cp)* + H*, so this minimum may be a high and short-lived one, whose energy is no guide to how strongly the face binds it."]}, "run_times": ["a search for a fragment's poses with the learned potential PET-MAD (123 atoms): 732 s on 16 vCPUs (AMD EPYC).", "relaxations with a learned potential, and not DFT (123 atoms): 27 s on one shared H100.", "rev-vdW-DF2 relaxation of a slab, 6 runs (100 to 123 atoms): 112 to 2,065 s each on 16 vCPUs (AMD EPYC, Intel Xeon).", "rev-vdW-DF2 single point on a slab, with a search for lower electronic states, 3 runs (100 to 123 atoms): 64 to 929 s each on 16 vCPUs (AMD EPYC, Intel Xeon).", "r²SCAN+rVV10 single point on a slab, with a search for lower electronic states, 2 runs (100 to 123 atoms): 253 to 732 s each on 16 vCPUs (AMD EPYC, Intel Xeon).", "optB88-vdW single point on a slab, with a search for lower electronic states, 2 runs (100 to 123 atoms): 78 to 134 s each on 16 vCPUs (AMD EPYC).", "RPBE single point on a slab, with a search for lower electronic states, 2 runs (100 to 123 atoms): 63 to 84 s each on 16 vCPUs (AMD EPYC).", "rev-vdW-DF2 force constants of an adsorbate by finite differences in the DFT code, 4 runs (123 atoms): 1,161 to 3,343 s each on 16 vCPUs (AMD EPYC, Intel Xeon)."]}